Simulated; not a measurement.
{"formula": "Ba5ZnAl5", "space_group": "P-6m2", "property": "magnetic moments under pressure", "method": {"name": "r²SCAN, from cells of slightly less and more volume with the shape and atoms relaxed, at 0 K", "program": "dft", "known_error": "In our tests of r²SCAN on three strongly magnetic metals, the net moment's fall with pressure was within 12% of the measured one in two of them, but three times too small in YFe₂, and in 29 crystals whose d ln m/d ln V was 1 or more, another meta-GGA found no magnetic order in half, and typically differed by a factor of two in the rest."}, "notes": ["The remaining notes are on the crystal's structure and ground state.", "r²SCAN can give a metal moments that are too large, or that the real one lacks, and can choose the wrong order."], "caution": "The crystal's structure or ground state is in some doubt; see the notes after the results.", "values": {"log_moment_slope_with_log_volume": 0.16, "hydrostatic_bulk_modulus_GPa": 27.1}, "structure": {"cell": {"a": 6.044, "c": 11.343}, "sites": [["Ba", "1a", 0, 0, 0], ["Ba", "2h", "1/3", "2/3", 0.3288], ["Ba", "2i", "2/3", "1/3", 0.2129], ["Zn", "1c", "1/3", "2/3", 0], ["Al", "2g", 0, 0, 0.323], ["Al", "3k", 0.8239, 0.1761, 0.5]], "relaxed_in": "r²SCAN", "starting_structure": "a calculated one, made by putting other elements into a structure from the Materials Project or the Crystallography Open Database and relaxing it with the learned potential PET-OMat"}, "ground_state": {"method": "r²SCAN", "program": "dft", "energy_above_hull_meV_per_atom": 14, "magnetic_order": "antiferromagnetic"}, "notes_on_the_results": {"notes": ["With 2% less and more volume (steps of 0.02 in ln V), and the shape and atoms relaxed, in the same magnetic order, the pressure changes by +0.56 and −0.52 GPa, which is a bulk modulus of 27.1 GPa. Each 1% of volume changes a by 0.33% and c by 0.33%.", "The integral of the spin density's size, which is 0.17 μB per atom, changes by −0.34% when squeezed and by +0.32% when stretched, so d ln m/d ln V is 0.16.", "The remaining notes are on the crystal's structure and ground state.", "In its magnetic order, a distortion shifts atoms by up to 0.01 Å, which is averaged out in the structure that is given."]}, "run_times": {"this_property": ["r²SCAN relaxation in a fixed cell, 8 runs (22 atoms, 135 k-points, spin-polarised): from 86 s (2 steps) to 2.5 min (4 steps) on 16 vCPUs (AMD EPYC), summing to 16 min."]}}